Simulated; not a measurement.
{"formula": "MgHgSeS", "space_group": "R3m", "property": "band gap's change with temperature", "method": {"name": "the non-adiabatic theory of Allen, Heine and Cardona, with r²SCAN's electrons and harmonic phonons from displaced atoms in a supercell", "program": "VASP 6.6.1, with our DFT code for the Born charges and the electronic permittivity; UPET 0.3.1 for the learned potentials; phonopy 4.13.0 to test the phonons; and our own scripts for the force constants, the longest polar waves and Fröhlich's estimate", "known_error": "In our tests on tetrahedral group IV, III–V and II–VI semiconductors, 12 slopes near 300 K were typically 12% off measurement, mostly too gentle, and 15 zero-point shifts 40% off (most against the values in Miglio et al., arXiv:2011.12765), mostly too large in size, but other crystals may err far more: in LiH the method missed nearly all of the gap's measured fall from 0 to 300 K."}, "notes": ["Each shift, and each change of the cell, is from the static crystal, whose atoms are at rest. A band edge's shift is positive upward in energy. The edges' wave vectors are the ground state's, and a real or warm crystal may order its valleys otherwise. Excitons, spin–orbit coupling and the phonons' anharmonicity are left out.", "The phonons were calculated in one supercell, of 192 atoms and with one wave vector for its electrons, and interpolated to a mesh of 28×28×28, with a correction for longer polar waves.", "A broadening of the levels by 20 meV leaves the polar phonons' part of the slope unsure by about 20%, and usually too steep.", "The interpolation has the atoms' dipoles but not their quadrupoles, which overstates the piezoelectric coupling to sound, and can steepen the gap's fall by a few hundredths of a meV/K.", "With Hg, spin–orbit coupling can change an edge and its shift.", "The vibrations are calculated without rVV10, in the cell that was relaxed with it.", "The real gap of some compounds of Hg widens with warming. If this is such a crystal, even the slope's sign may be wrong. After our tests, and with our DFT code, this method gave PbTe +0.03 meV/K in all and −0.08 at a fixed lattice, against a measured +0.3 to +0.5 (quoted in arXiv:1809.02643).", "Fröhlich's binding, αħω, is what the field of the polar phonons alone would give a carrier at its band edge, and is only for comparison. Its mass is the square of the mean of √m over directions and over the edge's bands, a polar phonon's energy from the edge.", "The remaining notes are on the crystal's structure and ground state.", "Without spin–orbit coupling, a narrow gap in r²SCAN+rVV10 of a compound of Sb, Te, Hg or Tl can be too wide as well as too narrow."], "caution": "Some of these results are doubtful; see the notes after them.", "values": {"slope_at_300_K_meV_per_K": null, "zero_point_shift_meV": null, "shift_at_300_K_meV": null, "change_from_0_to_300_K_meV": null, "band_gap_at_300_K_in_r²SCAN+rVV10_eV": null, "by_vibrations_at_a_fixed_lattice": {"slope_at_300_K_meV_per_K": -0.11, "zero_point_shift_meV": -65, "shift_at_300_K_meV": -77}, "valence_edge_at_a_fixed_lattice": {"at": "Γ", "slope_at_300_K_meV_per_K": 0.13, "zero_point_shift_meV": 42, "shift_at_300_K_meV": 68}, "conduction_edge_at_a_fixed_lattice": {"at": "Γ", "slope_at_300_K_meV_per_K": 0.03, "zero_point_shift_meV": -24, "shift_at_300_K_meV": -9}, "frohlich_coupling": {"hole": 1.4, "electron": 0.58}, "frohlich_binding_meV": {"hole": 35, "electron": 14}, "frohlich_mass_m_e": {"hole": 0.67, "electron": 0.11}, "mean_electronic_permittivity": 6.6, "mean_static_permittivity": 12.3, "mean_polar_phonon_meV": 23, "mean_phonon_meV": 21, "rms_displacement_along_one_axis_pm": {"Mg": {"0 K": 6.2, "300 K": 13.0}, "S": {"0 K": 5.6, "300 K": 12.4}, "Se": {"0 K": 4.7, "300 K": 15.6}, "Hg": {"0 K": 5.0, "300 K": 20.3}}}, "structure": {"cell": {"a": 4.172, "c": 20.421}, "sites": [["Mg", "3a", 0, 0, 0], ["Hg", "3a", 0, 0, 0.4888], ["Se", "3a", 0, 0, 0.8739], ["S", "3a", 0, 0, 0.3639]], "relaxed_in": "r²SCAN+rVV10", "starting_structure": "a calculated one from the Alexandria database"}, "ground_state": {"method": "r²SCAN+rVV10", "program": "our DFT code", "energy_above_hull_meV_per_atom": 99, "band_gap_eV": 0.75, "band_gap_with_spin_orbit_eV": 0.66, "magnetic_order": "none"}, "notes_on_the_results": {"notes": ["The thermal expansion is left out, since in the learned potential PET-OMAD, which relaxes the structure in place of DFT, some modes change so steeply with strain that the approximation fails by 300 K, as it does near a soft mode or in a very anharmonic crystal.", "Taken at face value it gives a mean linear coefficient of 1.5 × 10⁻⁶/K.", "Without the expansion there are no totals, and the values at a fixed lattice aren't those of a real crystal.", "Halving that mesh moves the shifts at 0 and 300 K by 15 and 6 meV, and the slope by 0.03 meV/K.", "Hg moves so far that anharmonicity, which is left out, probably matters at 300 K.", "In a first supercell, of 108 atoms, a phonon branch came out imaginary or nearly so between the calculated wave vectors, so the run was repeated in one of 192 atoms, whose result this is.", "In the first supercell the gap's shifts at a fixed lattice, at 0 and 300 K, were −66 and −102 meV, with a slope of −0.192 meV/K, and may be far off.", "In VASP's runs for the vibrations, the gap between the wave vectors of the ground state's edges is 0.78 eV before any shift."]}, "run_times": {"this_property": ["Our DFT code, r²SCAN single point (4 atoms, 392 k-points): 10 s on 4 vCPUs (Intel Xeon).", "Our DFT code, r²SCAN DFPT permittivity and Born charges with their ground state (4 atoms, 392 k-points, further k-points of its own for the field's response): 20 s on 16 vCPUs (AMD EPYC).", "The learned potential PET-OMAD, relaxation, and quasi-harmonic phonons in supercells (4-atom unit cell): 32 s on 4 vCPUs (AMD EPYC)."]}}